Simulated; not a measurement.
{"formula": "Cu3Pd4O12", "space_group": "Im-3", "property": "optical response and colour of a metal", "method": {"name": "r²SCAN", "program": "dft", "known_error": "In our tests on 21 metals, its reflectance near 633 nm missed the measured one by 4 percentage points in the median, but by 19 to 28 in copper, TiN and AuAl₂, and in an earlier test by 38 in VN."}, "notes": ["The spectrum is that of independent particles, without local fields or spin–orbit coupling. The free electrons' damping isn't calculated, but taken as 0.1 eV. The transitions between bands are smeared by 0.1 eV, and their lifetimes, which would smooth peaks and dips, are left out.", "A reflectance is a flat surface's at normal incidence, and the colour is that of its mirror reflection in daylight. They and ε are means over polarisations. The film is free-standing and has that mean ε, and the sunlight is AM1.5G. The sphere is far smaller than the wavelength, and a value for a range is a mean over photon energy. The dip is the lowest clear local minimum from 390 to 750 nm, and its place is only rough.", "Correlation, which makes the electrons of a narrow d band heavier, is left out, so the real plasma energies are probably lower.", "The lowest plasmon is taken as the first energy at which ε₁ rises through zero with an ε₂ under 2, or under 5 if that zero is sharp. The strongest peak of energy loss can lie far higher.", "The remaining notes are on the crystal's structure and ground state.", "r²SCAN binds monovalent Cu in oxides too weakly against divalent Cu and the metal, by about 0.1 eV for each Cu atom in our test against measurement. So it makes Cu₂O unstable against CuO and Cu, though the real one is stable."], "caution": "The crystal's structure or ground state is in some doubt; see the notes after the results.", "values": {"unscreened_plasma_energy_of_free_electrons_eV": 2.25, "lowest_plasmon_eV": 7.42, "interband_onset_eV": null, "reflectance_percent": {"450 nm": 44, "550 nm": 37, "633 nm": 41, "650 nm": 42}, "permittivity_at_633_nm": {"ε1": 6.6, "ε2": 13}, "dip_in_reflectance": {"wavelength_nm": 580, "reflectance_percent": 35}, "interband_ε2": {"0.5 eV": 27, "0.75 eV": 9.9, "1 eV": 6.5, "1.25 eV": 6.6, "1.5 eV": 6.7, "2 eV": 12, "3 eV": 12, "5 eV": 6.2}, "colour_CIELAB": {"L*": 68, "a*": 2, "b*": -7, "C*": 7}, "sunlight_absorbed_by_an_opaque_piece_percent": 61, "daylight_through_a_10_nm_film_percent": 37, "absorption_of_a_small_sphere_in_water_um2_per_um3": {"400 to 700 nm": 13, "700 to 1350 nm": 5.3}, "mean_interband_ε2_from_800_to_2500_nm": 9.3}, "structure": {"cell": {"a": 7.381}, "sites": [["Cu", "6b", 0, 0.5, 0.5], ["Pd", "8c", 0.25, 0.25, 0.25], ["O", "24g", 0, 0.1784, 0.3266]], "relaxed_in": "r²SCAN", "starting_structure": "a calculated one from the Alexandria database"}, "ground_state": {"method": "r²SCAN", "program": "dft", "energy_above_hull_meV_per_atom": 69, "magnetic_order": "none"}, "notes_on_the_results": {"notes": ["The mean ε₁ first rises through zero at 0.85 eV, but with an ε₂ of 8.8 that is too damped to count as a plasmon. The lowest zero that is sharp, or has little loss, is the plasmon at 7.42 eV.", "Up to 8 eV, the mean ε₂ of the transitions between bands has local peaks of 14 at 1.9 eV and 16 at 2.6 eV. It is already over 1 at 0.3 eV, the lowest energy that is looked at, so no onset is given. A clear window, in which it stays under 1 just above the plasmon, is looked for only where the plasmon lies under 5 eV.", "Between 0.5 and 5 eV, a small sphere of it in water absorbs with its most prominent peak at 0.85 eV, where its cross-section for each volume is 8.9 μm² per μm³ and ε is 0.11 + 8.7i. By 5 eV that cross-section has risen further, to 76. The sphere's plasmon needs ε₁ near −3.5 and a small ε₂.", "The remaining notes are on the crystal's structure and ground state.", "By the formula's charges, there are holes on its Cu or its anions, which r²SCAN may spread too far. So the real crystal may have moments or a gap, as most other salts with such holes do in our calculations."]}, "run_times": {"this_property": ["r²SCAN single point with independent-particle optics (19 atoms, 7×7×7 k-mesh, 189 bands, k·p interpolation between the k-points): 89 s on 4 vCPUs (Intel Xeon)."]}}